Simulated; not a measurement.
{"material": "Cmcm NiB(111) on P6₃/mmc Sm(0001)", "family": "joints between two conductors", "design": {"substrate": "Sm", "film": "NiB", "fit": 1}, "method": "One abrupt interface between two stoichiometric slabs in vacuum, at 0 K, with the film strained to the substrate. Indices are on the axes of each space group's standard setting. Each crystal was relaxed beforehand in r²SCAN+rVV10 in VASP. The learned potential PET-MAD ranked its faces and endings, and with D3 chose the arrangement, and but for magnetic metals and some other magnets set the film's thinning and inner displacements and each slab's far face, which DFT holds as they are. r²SCAN+rVV10 in our DFT code (PAW, 480 eV, dipole correction) relaxed up to 6 Å on each side of the interface, and the same atoms of each slab alone, for up to three pairs of endings. The values are those of the pair with the highest work of separation less the cost of its two cuts, which is the potential's less what the bare slabs gain in DFT.", "check_against_measurements": {"summary": "The works were compared with published values for 30 pairs. The 6 pairs of solid elements, whose values rest on estimated surface energies, were 0.27 J/m² off (root mean square), but the 24 of a metal on a carbide, nitride or boride, mostly measured as liquid drops and then raised by 28% (the median by which the solid metals' calculated surface energies exceed their liquids' measured surface tensions), were 1.3 J/m² too high on average, and their differences hardly beat predicting none (1.15 against 1.26 J/m²). The work functions of 41 faces, nearly all of elements, were 0.31 eV off, and 0.11 eV too low on average. Works between other compounds, and the distance, are unchecked. About a fifth of the library was added after this comparison: most of its magnets, ordered alloys and semimetals, every crystal of over 24 atoms, and those with Pr, Nd or a noble gas.", "properties": {"work of separation": {"bar": "missed, with an error in a change of 1.18 J/m², against a bar of 0.45 and 1.44 for predicting no change", "least_change_taken_as_resolved": "1.45 J/m²"}, "contact potential": {"bar": "missed, with an error in a change of 0.41 eV, against a bar of 0.30 and 0.82 for predicting no change", "least_change_taken_as_resolved": "0.45 eV"}}}, "known_limit": "Where our DFT code holds a lanthanide's 4f shell in the core, it uses pslibrary's PAW files with an added f projector. That projector was set by agreement with VASP, so a repeat in VASP isn't wholly independent.", "warnings": ["The 4f electrons of Sm are held in the core, as for a trivalent atom, by pslibrary's PAW files with an added f projector that was set by agreement with VASP.", "Nothing tests how far the two crystals would react in time, or whether this interface could be grown. Other faces, endings or oxygen contents can give very different values."], "substrate": {"formula": "Sm", "space_group": "P6_3/mmc", "lattice_lengths_A": [3.631, 3.631, 11.685], "face": "(0001)", "cells_in_the_ending": 1, "outer_planes_before_relaxing": "Sm, Sm at 2.9 Å", "bare_work_function_eV": 3.38}, "film": {"formula": "NiB", "space_group": "Cmcm", "lattice_lengths_A": [2.908, 7.304, 2.959], "face": "(111)", "cells_in_the_ending": 1, "outer_planes_before_relaxing": "NiB, NiB at 0.6 Å, NiB at 2.1 Å, NiB at 2.6 Å", "on_the_relaxed_bare_face": "each element's outermost atom lies at a depth of 0.0 Å for B and 0.2 Å for Ni", "note": "The lattice lengths are the unstrained crystal's, and the bare levels the strained film's.", "bare_work_function_eV": 5.28}, "fit": "6 cells of NiB(111) on 8 of Sm(0001), with [2-1-1] along [5-4-10], in 91.4 Å² and 176 atoms; the film is strained by +1.1% and −4.4% in the plane and +2.2% along its normal", "values": {"work_of_separation_J_per_m2": 3.43, "shortest_distance_across_A": 2.48, "contact_potential_eV": 1.9}, "standard_errors": {}, "definitions": {"work_of_separation_J_per_m2": "The energy to part the interface into two relaxed slabs, with the film still strained.", "shortest_distance_across_A": "The shortest distance between an atom of the substrate and one of the film.", "contact_potential_eV": "The film's work function less the substrate's, on the bare faces that join."}, "search": ["the learned potential PET-MAD, with D3's dispersion, relaxed 32 placings, and has a work of separation of 3.50 J/m² for this one", "Sm ends, before relaxing and in one cell of its face, in Sm, Sm at 2.9 Å", "NiB ends, before relaxing and in one cell of its face, in NiB, NiB at 0.6 Å, NiB at 2.1 Å, NiB at 2.6 Å", "the potential has no spin, and was given Y in place of Sm"], "other_endings": [], "bonding": "shortest distance across 2.48 Å (B–Sm, the film's atom first); contacts within 1.17 times their covalent radii and 0.7 Å of both atoms' shortest: B–Sm 21.9 per nm² at 2.48–3.16 Å, Ni–Sm 16.4 per nm² at 2.64–3.19 Å", "structure": {"cell_A": [[-1.816, 9.435, 0.0], [-9.078, -3.145, 0.0], [0.0, 0.0, 34.56]], "symbols": "Sm Sm Sm Sm Sm Sm Sm Sm Sm Sm Sm Sm Sm Sm Sm Sm Sm Sm Sm Sm Sm Sm Sm Sm Sm Sm Sm Sm Sm Sm Sm Sm B Ni Ni B B Ni Ni B B Ni Ni B B Ni Ni B B Ni Ni B B Ni Ni B B Ni Ni B B Ni Ni B B Ni Ni B B Ni Ni B B Ni Ni B B Ni Ni B B Ni Ni B B Ni Ni B B Ni Ni B B Ni Ni B B Ni Ni B B Ni Ni B B Ni Ni B B Ni Ni B B Ni Ni B B Ni Ni B B Ni Ni B B Ni Ni B B Ni Ni B B Ni Ni B B Ni Ni B B Ni Ni B B Ni Ni B B Ni Ni B B Ni Ni B B Ni Ni B B Ni Ni B B Ni Ni B B Ni Ni B B Ni Ni B", "substrate_atoms": 32, "positions_from_the_learned_potential_A": [[-7.26, 2.09, 6.51], [-7.26, 0.0, 9.29], [-5.42, 1.05, 12.19], [-7.21, -0.02, 14.94], [-9.08, 5.23, 6.51], [-9.07, 3.15, 9.29], [-7.28, 4.17, 12.21], [-9.07, 3.12, 15.24], [-3.63, 2.09, 6.51], [-3.63, 0.0, 9.29], [-1.85, 1.06, 12.23], [-3.68, -0.1, 15.27], [-5.45, 5.23, 6.51], [-5.44, 3.15, 9.29], [-3.64, 4.22, 12.18], [-5.44, 3.15, 15.0], [-5.45, -1.06, 6.51], [-7.26, 6.29, 9.29], [-5.48, 7.32, 12.24], [-7.29, 6.17, 15.31], [-9.08, -1.06, 6.51], [-10.89, 6.29, 9.29], [-7.25, -2.1, 12.19], [-9.11, -2.96, 15.1], [-1.81, 5.23, 6.51], [-1.81, 3.15, 9.29], [-9.11, 1.04, 12.23], [-1.91, 3.17, 15.23], [-3.63, 8.38, 6.51], [-3.63, 6.29, 9.29], [-1.82, 7.37, 12.19], [-3.53, 6.36, 15.09], [-1.86, 1.54, 28.05], [-2.61, 6.7, 27.87], [-1.89, -0.46, 27.53], [-3.42, 1.02, 27.54], [-0.37, 0.01, 26.13], [-1.96, 1.51, 25.89], [-2.15, 7.47, 25.48], [-1.89, -0.49, 25.35], [-2.48, 0.61, 24.06], [-0.41, 0.01, 23.9], [-4.25, 8.06, 23.48], [-2.17, 7.45, 23.31], [-2.77, 8.54, 22.04], [-2.51, 0.59, 21.86], [-9.06, -2.36, 21.46], [-4.29, 8.02, 21.3], [-3.04, -0.3, 20.04], [-2.78, 8.52, 19.93], [-2.04, 1.34, 19.44], [-9.1, -2.37, 19.18], [-3.47, 7.51, 17.69], [-3.06, -0.35, 17.95], [-2.4, 9.16, 17.58], [-2.15, 1.23, 17.06], [-9.12, 5.73, 28.05], [-8.06, 1.45, 27.87], [-9.15, 3.74, 27.53], [-10.68, 5.22, 27.54], [-7.63, 4.2, 26.13], [-9.22, 5.71, 25.89], [-7.6, 2.23, 25.48], [-9.15, 3.7, 25.35], [-9.74, 4.81, 24.06], [-7.68, 4.21, 23.9], [-9.7, 2.81, 23.48], [-7.62, 2.2, 23.31], [-8.22, 3.3, 22.04], [-9.77, 4.79, 21.86], [-7.25, 4.97, 21.45], [-9.73, 2.79, 21.27], [-10.33, 3.89, 19.98], [-8.25, 3.28, 19.85], [-9.35, 5.57, 19.39], [-7.28, 4.98, 19.25], [-8.81, 2.36, 17.86], [-10.34, 3.84, 17.8], [-7.74, 4.03, 17.46], [-9.36, 5.44, 17.03], [-6.4, -0.03, 28.05], [-7.15, 5.12, 27.87], [-6.42, -2.03, 27.53], [-7.96, -0.55, 27.54], [-4.91, -1.57, 26.13], [-6.5, -0.06, 25.89], [-6.69, 5.9, 25.48], [-6.43, -2.06, 25.35], [-7.02, -0.96, 24.06], [-4.95, -1.56, 23.9], [-8.79, 6.48, 23.48], [-6.71, 5.87, 23.31], [-7.31, 6.97, 22.04], [-7.04, -0.98, 21.86], [-4.53, -0.79, 21.45], [-8.83, 6.46, 21.26], [-7.6, -1.88, 19.97], [-7.33, 6.95, 19.88], [-6.61, -0.21, 19.44], [-4.57, -0.79, 19.28], [-7.89, 6.03, 17.9], [-7.65, -1.96, 17.65], [-5.14, -1.66, 17.52], [-6.7, -0.27, 17.38], [-4.58, 7.3, 28.05], [-3.52, 3.03, 27.87], [-4.61, 5.31, 27.53], [-6.14, 6.79, 27.54], [-3.09, 5.77, 26.13], [-4.68, 7.28, 25.89], [-3.06, 3.8, 25.48], [-4.61, 5.28, 25.35], [-5.2, 6.38, 24.06], [-3.14, 5.78, 23.9], [-5.16, 4.39, 23.48], [-3.08, 3.78, 23.31], [-3.68, 4.87, 22.04], [-5.23, 6.36, 21.86], [-2.71, 6.54, 21.46], [-5.19, 4.37, 21.29], [-5.76, 5.47, 20.01], [-3.69, 4.86, 19.89], [-4.79, 7.13, 19.43], [-2.77, 6.56, 19.2], [-4.23, 3.91, 17.8], [-5.74, 5.45, 17.81], [-3.16, 5.48, 17.53], [-5.07, 7.19, 17.0], [-10.03, 2.06, 28.05], [-8.97, -2.22, 27.87], [-0.98, 3.21, 27.53], [-2.51, 4.69, 27.54], [-8.54, 0.53, 26.13], [-1.05, 5.18, 25.89], [-8.51, -1.44, 25.48], [-0.98, 3.18, 25.35], [-1.57, 4.28, 24.06], [-8.58, 0.54, 23.9], [-1.53, 2.29, 23.48], [-8.53, -1.47, 23.31], [-9.13, -0.37, 22.04], [-1.6, 4.26, 21.86], [-8.16, 1.3, 21.44], [-1.55, 2.26, 21.28], [-2.14, 3.36, 20.03], [-9.14, -0.39, 19.83], [-1.17, 5.04, 19.43], [-8.19, 1.28, 19.2], [-0.61, 1.8, 17.64], [-2.09, 3.27, 17.95], [-8.72, 0.37, 17.34], [-1.26, 4.95, 17.15], [-5.49, 3.63, 28.05], [-4.43, -0.64, 27.87], [-5.52, 1.64, 27.53], [-7.05, 3.12, 27.54], [-4.0, 2.1, 26.13], [-5.59, 3.61, 25.89], [-3.97, 0.13, 25.48], [-5.52, 1.61, 25.35], [-6.11, 2.71, 24.06], [-4.04, 2.11, 23.9], [-6.07, 0.72, 23.48], [-3.99, 0.11, 23.31], [-4.59, 1.21, 22.04], [-6.14, 2.69, 21.86], [-3.63, 2.87, 21.45], [-6.09, 0.7, 21.28], [-6.69, 1.79, 19.99], [-4.6, 1.19, 19.85], [-5.71, 3.46, 19.46], [-3.65, 2.87, 19.23], [-5.13, 0.33, 17.84], [-6.7, 1.74, 17.73], [-4.09, 1.93, 17.38], [-5.83, 3.45, 17.42]], "relaxed_positions_A": [[-7.26, 2.09, 6.51], [-7.26, 0.0, 9.29], [-5.38, 1.11, 12.16], [-7.18, 0.11, 14.91], [-9.08, 5.23, 6.51], [-9.07, 3.15, 9.29], [-7.26, 4.19, 12.2], [-9.01, 3.17, 15.2], [-3.63, 2.09, 6.51], [-3.63, 0.0, 9.29], [-1.83, 1.08, 12.19], [-3.67, -0.09, 15.25], [-5.45, 5.23, 6.51], [-5.44, 3.15, 9.29], [-3.61, 4.27, 12.16], [-5.34, 3.28, 15.04], [-5.45, -1.06, 6.51], [-7.26, 6.29, 9.29], [-5.44, 7.34, 12.22], [-7.29, 6.21, 15.3], [-9.08, -1.06, 6.51], [-10.89, 6.29, 9.29], [-7.21, -2.06, 12.18], [-9.02, -2.83, 15.08], [-1.81, 5.23, 6.51], [-1.81, 3.15, 9.29], [-9.1, 1.06, 12.16], [-1.87, 3.17, 15.2], [-3.63, 8.38, 6.51], [-3.63, 6.29, 9.29], [-1.78, 7.42, 12.14], [-3.36, 6.48, 15.15], [-1.89, 1.53, 28.12], [-2.65, 6.68, 27.94], [-1.92, -0.47, 27.61], [-3.45, 1.01, 27.61], [-0.4, -0.0, 26.2], [-1.99, 1.5, 25.96], [-2.18, 7.46, 25.55], [-1.92, -0.5, 25.42], [-2.51, 0.6, 24.13], [-0.44, 0.0, 23.97], [-4.28, 8.04, 23.55], [-2.2, 7.43, 23.38], [-2.8, 8.53, 22.11], [-2.54, 0.58, 21.94], [-9.11, -2.38, 21.51], [-4.3, 8.01, 21.35], [-3.07, -0.32, 20.09], [-2.81, 8.5, 19.93], [-2.08, 1.32, 19.49], [-9.12, -2.39, 19.21], [-3.44, 7.49, 17.84], [-3.06, -0.37, 17.97], [-2.4, 9.14, 17.56], [-2.16, 1.25, 17.13], [-9.15, 5.72, 28.12], [-8.09, 1.44, 27.94], [-9.18, 3.72, 27.61], [-10.71, 5.2, 27.61], [-7.67, 4.19, 26.2], [-9.25, 5.7, 25.96], [-7.63, 2.21, 25.55], [-9.18, 3.69, 25.42], [-9.77, 4.8, 24.13], [-7.71, 4.19, 23.97], [-9.73, 2.8, 23.55], [-7.65, 2.19, 23.38], [-8.25, 3.29, 22.11], [-9.8, 4.78, 21.94], [-7.3, 4.95, 21.52], [-9.75, 2.78, 21.33], [-10.35, 3.87, 20.04], [-8.26, 3.26, 19.91], [-9.39, 5.53, 19.44], [-7.3, 4.95, 19.31], [-8.8, 2.31, 17.87], [-10.34, 3.82, 17.82], [-7.76, 3.99, 17.54], [-9.37, 5.42, 17.11], [-6.43, -0.05, 28.12], [-7.19, 5.11, 27.94], [-6.46, -2.04, 27.61], [-7.99, -0.56, 27.61], [-4.94, -1.58, 26.2], [-6.53, -0.07, 25.96], [-6.72, 5.88, 25.55], [-6.46, -2.07, 25.42], [-7.05, -0.97, 24.13], [-4.98, -1.57, 23.97], [-8.82, 6.47, 23.55], [-6.74, 5.86, 23.38], [-7.34, 6.96, 22.11], [-7.08, -0.99, 21.94], [-4.57, -0.81, 21.52], [-8.85, 6.44, 21.32], [-7.64, -1.91, 20.04], [-7.36, 6.93, 19.93], [-6.65, -0.26, 19.48], [-4.58, -0.81, 19.33], [-7.9, 6.0, 17.96], [-7.63, -1.99, 17.71], [-5.12, -1.72, 17.59], [-6.68, -0.31, 17.4], [-4.61, 7.29, 28.12], [-3.55, 3.01, 27.94], [-4.64, 5.3, 27.61], [-6.17, 6.78, 27.61], [-3.13, 5.76, 26.2], [-4.72, 7.27, 25.96], [-3.09, 3.79, 25.55], [-4.65, 5.26, 25.42], [-5.23, 6.37, 24.13], [-3.17, 5.77, 23.97], [-5.19, 4.38, 23.55], [-3.11, 3.76, 23.38], [-3.71, 4.86, 22.11], [-5.26, 6.35, 21.94], [-2.75, 6.53, 21.51], [-5.21, 4.35, 21.35], [-5.79, 5.44, 20.07], [-3.71, 4.83, 19.94], [-4.84, 7.1, 19.48], [-2.78, 6.52, 19.26], [-4.24, 3.88, 17.85], [-5.76, 5.43, 17.85], [-3.18, 5.45, 17.57], [-5.03, 7.16, 17.12], [-10.06, 2.05, 28.12], [-9.0, -2.23, 27.94], [-1.01, 3.2, 27.61], [-2.54, 4.68, 27.61], [-8.57, 0.52, 26.2], [-1.08, 5.17, 25.96], [-8.54, -1.45, 25.55], [-1.01, 3.17, 25.42], [-1.6, 4.27, 24.13], [-8.61, 0.52, 23.97], [-1.56, 2.28, 23.55], [-8.56, -1.48, 23.38], [-9.16, -0.38, 22.11], [-1.63, 4.25, 21.94], [-8.21, 1.28, 21.5], [-1.57, 2.25, 21.34], [-2.16, 3.33, 20.08], [-9.15, -0.41, 19.88], [-1.2, 5.01, 19.47], [-8.21, 1.27, 19.22], [-0.62, 1.77, 17.71], [-2.11, 3.27, 17.97], [-8.71, 0.31, 17.4], [-1.24, 4.94, 17.17], [-5.52, 3.62, 28.12], [-4.46, -0.65, 27.94], [-5.55, 1.63, 27.61], [-7.08, 3.11, 27.61], [-4.03, 2.09, 26.2], [-5.62, 3.6, 25.96], [-4.0, 0.12, 25.55], [-5.55, 1.6, 25.42], [-6.14, 2.7, 24.13], [-4.08, 2.1, 23.97], [-6.1, 0.71, 23.55], [-4.02, 0.1, 23.38], [-4.62, 1.19, 22.11], [-6.17, 2.68, 21.94], [-3.67, 2.86, 21.51], [-6.12, 0.68, 21.34], [-6.72, 1.75, 20.06], [-4.62, 1.18, 19.91], [-5.75, 3.42, 19.5], [-3.67, 2.85, 19.28], [-5.13, 0.28, 17.9], [-6.7, 1.71, 17.77], [-4.11, 1.89, 17.47], [-5.84, 3.43, 17.46]], "largest_force_eV_per_A": 0.05}, "run_times": ["structure search with the learned potential PET-MAD and D3 (176 atoms): 256 s on 16 vCPUs (AMD EPYC).", "r²SCAN+rVV10 relaxation of a slab in our DFT code, 2 runs (144 to 176 atoms): 113 to 577 s each on 16 vCPUs (AMD EPYC, Intel Xeon).", "r²SCAN+rVV10 single point of a slab in our DFT code, 2 runs (144 to 176 atoms): 369 to 1,256 s each on 16 vCPUs (Intel Xeon).", "r²SCAN+rVV10 relaxation of a slab in our DFT code (32 atoms): 184 s on 16 vCPUs (Intel Xeon).", "r²SCAN+rVV10 single point of a slab in our DFT code (32 atoms): 87 s on 16 vCPUs (AMD EPYC)."]}